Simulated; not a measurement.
{"formula": "Cu5Au2Si", "space_group": "I4/mmm", "property": "Bader charges", "method": {"name": "r²SCAN, with Bader's analysis of the density", "program": "our DFT code", "known_error": "In our tests on over 100 crystals, our DFT code's and VASP's mean charges of an element differed by 0.01 e in the median, and by about 0.3 e at most, in perchlorates, where our DFT code's match a calculation with all the electrons."}, "notes": ["A Bader charge is not an oxidation state: in a salt it's usually smaller, and in an alloy it also counts how the atoms share the space.", "Our own script averages the atoms' charges, and gives any maximum of the density on a bond between two like atoms of a non-metal or metalloid to those atoms.", "Electrons between the atoms, as in an electride, count as an atom's unless the density has a maximum there.", "The values leave out spin–orbit coupling."], "values": {"mean_charges_e": {"Cu": 0.13, "Au": -0.38, "Si": 0.11}, "mean_basin_volumes_Å3": {"Cu": 11.1, "Au": 18.1, "Si": 13.3}}, "structure": {"cell": {"a": 4.092, "c": 12.528}, "sites": [["Cu", "2a", 0, 0, 0], ["Cu", "8g", 0, 0.5, 0.1084], ["Au", "4e", 0, 0, 0.2481], ["Si", "2b", 0, 0, 0.5]], "relaxed_in": "r²SCAN", "starting_structure": "a calculated one from the Alexandria database"}, "ground_state": {"method": "r²SCAN", "program": "our DFT code", "energy_above_hull_meV_per_atom": 36, "magnetic_order": "none"}, "run_times": {"this_property": ["Our DFT code, r²SCAN single point with Bader charges (8 atoms, 864 k-points): 41 s on 4 vCPUs (AMD EPYC)."]}}